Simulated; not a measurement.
{"formula": "Nb5Ge3", "space_group": "I4/mcm", "property": "lattice thermal conductivity", "of": {"temperature_K": 600}, "method": {"name": "the phonons' Boltzmann equation with three-phonon, four-phonon and isotope scattering but none by electrons, and wave-like tunnelling between branches, on forces from r²SCAN", "program": "The DFT code, phono3py 4.13 and FourPhonon 1.3, with our own scripts for the force constants", "known_error": "In our test on six metals, against the lattice's part in published calculations that have the electrons' scattering, three came within 15% and three were about 2 to 4 times too high, and four carbides and nitrides that we checked for their high values were 4 to 9 times too high."}, "notes": ["The conductivity is a mean over directions, for the perfect lattice as it is at 0 K, whether or not that survives to this temperature.", "The force constants were fitted to the forces in 68 randomly displaced supercells, without the long-range forces of Born charges, which need a gap.", "In r²SCAN the crystal has no gap, or one of under 0.1 eV. Heat that electrons carry, which is most of a good metal's, is left out, and so is their scattering of phonons. In our test, InAs, InSb and black phosphorus, whose calculated gaps are under 0.1 eV, came within 13% of their measured conductivities. Cu, TiC and θ-TaN came within 15% of the lattice's part in published calculations that have that scattering, but W was 4 times as high. Al was about 2 to 3.5 times as high as published even without it. TiN, HfN, TaC and NbC, which were checked for their high values, were 4 to 9 times as high as published lattice parts.", "The strongest bonds set the cubic forces' share, which says little of a loosely held atom.", "The carriers' medians are weighted by the heat that each mode carries, and that of the free path needn't be the product of the other two. These medians follow whichever modes still carry the heat, so more scattering can raise them.", "Branches are counted from the lowest at each wavevector.", "The phonons' mesh has 450 wavevectors, and a listed mode's share of the heat is that of all its equivalent wavevectors together. The modes nearest Γ also stand for the longer waves that the mesh misses, so their shares, and those of the lowest frequencies, depend on the mesh.", "Tunnelling between branches is in the conductivity, and is left out of the shares of the heat and of the medians. Tunnelling isn't calculated again for any figure in grains, with one isotope or without four-phonon scattering.", "The grains' walls are taken to scatter every phonon.", "The heat capacity and the diffusivity too are the vibrations' alone.", "The supercells' electrons are smeared by 0.2 eV, which weakens any anomaly that comes from the Fermi surface.", "Wavevectors q are in the reciprocal axes of the conventional cell."], "caution": "The crystal's structure or ground state is in some doubt; see the notes after the results.", "values": {"conductivity_W_per_m_K": 4.6, "conductivity_by_axis_W_per_m_K": {"a": 4.7, "b": 4.7, "c": 4.5}, "isotopically_pure_conductivity_W_per_m_K": 4.7, "conductivity_in_100_nm_grains_W_per_m_K": 3.8, "lattice_thermal_diffusivity_mm2_per_s": 1.9, "isochoric_heat_capacity_MJ_per_m3_K": 2.44, "heat_carriers": {"median_free_path_nm": 13, "median_speed_km_per_s": 2.9, "median_lifetime_ps": 5.0, "percent_of_heat_capacity_that_carries_half_the_heat": 1.8}, "frequency_below_which_heat_is_carried_cm-1": {"50%": 91, "90%": 199}, "percent_of_heat_by_frequency_cm-1": {"0 to 25": 5, "25 to 50": 17, "50 to 75": 19, "75 to 100": 17, "100 to 125": 11, "125 to 150": 10, "150 to 175": 8, "175 to 200": 5, "200 to 225": 4, "225 to 250": 3, "over 250": 3}, "percent_of_heat_by_branch": {"1": 14, "2": 19, "3": 20, "4": 5, "5": 3, "6": 1, "7 to 48": 38}, "modes_that_carry_the_most_heat": [{"branch": 3, "at": "q = (1/5, 0, 0)", "equivalent_wavevectors": 4, "frequency_cm-1": 42, "speed_km_per_s": 6.4, "lifetime_ps": 25, "percent_of_heat": 5.9}, {"branch": 3, "at": "q = (1/5, 0, 1/9)", "equivalent_wavevectors": 8, "frequency_cm-1": 57, "speed_km_per_s": 5.7, "lifetime_ps": 8.3, "percent_of_heat": 2.8}, {"branch": 2, "at": "q = (1/5, 0, 0)", "equivalent_wavevectors": 4, "frequency_cm-1": 24, "speed_km_per_s": 3.6, "lifetime_ps": 33, "percent_of_heat": 2.5}, {"branch": 3, "at": "q = (1/5, 1/5, 1/9)", "equivalent_wavevectors": 8, "frequency_cm-1": 69, "speed_km_per_s": 5.6, "lifetime_ps": 7.3, "percent_of_heat": 2.1}, {"branch": 2, "at": "q = (1/5, 0, 1/9)", "equivalent_wavevectors": 8, "frequency_cm-1": 35, "speed_km_per_s": 3.5, "lifetime_ps": 16, "percent_of_heat": 2.1}, {"branch": 3, "at": "q = (1/5, 1/5, 0)", "equivalent_wavevectors": 4, "frequency_cm-1": 59, "speed_km_per_s": 6.2, "lifetime_ps": 11, "percent_of_heat": 2.1}, {"branch": 4, "at": "q = (2/5, 1/5, 1/9)", "equivalent_wavevectors": 16, "frequency_cm-1": 97, "speed_km_per_s": 4.9, "lifetime_ps": 5.0, "percent_of_heat": 1.8}, {"branch": 3, "at": "q = (0, 0, 1/9)", "equivalent_wavevectors": 2, "frequency_cm-1": 43, "speed_km_per_s": 5.8, "lifetime_ps": 15, "percent_of_heat": 1.7}], "heat_capacity_weighted_anharmonic_linewidth_percent_of_frequency": 1.0, "cubic_forces_at_classical_thermal_displacements_percent_of_harmonic": 18, "four_phonon_percent_of_heat_carrying_phonons_scattering": 12, "tunnelling_percent_of_conductivity": 8}, "structure": {"cell": {"a": 10.188, "c": 5.138}, "sites": [["Nb", "4b", 0, 0.5, 0.25], ["Nb", "16k", 0.0758, 0.2222, 0], ["Ge", "4a", 0, 0, 0.25], ["Ge", "8h", 0.1654, 0.6654, 0]], "relaxed_in": "r²SCAN", "starting_structure": "a calculated one from the Materials Project"}, "ground_state": {"method": "r²SCAN", "program": "dft", "energy_above_hull_meV_per_atom": 13, "magnetic_order": "none"}, "notes_on_the_results": {"notes": ["The conductivity would be 14% higher without four-phonon scattering, and unchanged in the relaxation-time approximation.", "Our own correction for the longest sound waves, which phono3py's mesh samples poorly, gives 9% of the conductivity.", "A separate calculation of its harmonic spectrum, by frozen waves, found no imaginary mode at its own wavevectors.", "The remaining notes are on the crystal's structure and ground state.", "The crystal lies 13 meV per atom above another structure of this formula, one from Alexandria in space group I4/mcm too but with its atoms arranged differently."]}, "run_times": {"this_property": ["Drawing of randomly displaced supercells: 1 s on 4 vCPUs (Intel Xeon).", "r²SCAN single point, 72 runs: from 30 s (48 atoms, 3×3×3 k-mesh) to 2.2 min (80 atoms, 36 k-points) on 16 vCPUs (AMD EPYC), summing to 81 min.", "phono3py and FourPhonon, phonon Boltzmann transport with three-phonon scattering and randomly sampled four-phonon processes, after a fit of force constants to given forces (16 atoms, 450 three-phonon q-points): 2.6 min on 16 vCPUs (AMD EPYC).", "Together these used 22 vCPU-hours."]}}